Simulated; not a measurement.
{"formula": "Ba2NpO4", "space_group": "I4/mmm", "property": "relaxed structure and formation energy", "method": {"name": "r²SCAN", "program": "dft", "known_error": "On compounds of Pa to Cm in our tests, with or without rVV10, it missed over 50 measured formation enthalpies by 0.07 to 0.08 eV per atom and 147 volumes by 2.2% on average."}, "notes": ["A learned potential took the relaxation's first steps, and DFT finished it. No distortion of lower symmetry was looked for, except any that an order of spins or orbitals brings, so the crystal may be unstable against one.", "The values with spin–orbit coupling rest on a further run, with no atom moved and the spins started along c. All the others leave it out. With Pa to Cm we haven't tested the coupling's effect on the formation energy against measurement, and it can differ much between functionals and between programs.", "The hull is built from a list of measured and predicted phases of these elements, in the same method. Most of those were relaxed by a learned potential and then loosely by DFT, which in a few left the potential's cell as it was.", "In our tests the cohesive energies of Th to Cm missed by up to 1 eV per atom.", "A label such as O1 counts that element's sites, in the structure's order.", "The formation energy is relative to bcc Ba, α-Np and O₂ molecules.", "Our list of phases has no other structure of this formula, so none was compared.", "A partly filled 5f shell has several states in r²SCAN, and a calculation can end in one that is up to 0.1 eV per atom above the lowest, with another gap and another ranking of the magnetic orders.", "The moments on neptunium are the spins alone, without the orbital moment, which opposes the spin and is usually as large or larger. The real moments on neptunium, and their order, may be quite different, or they may vanish.", "Neptunium has no stable isotope, so this crystal is radioactive.", "r²SCAN can choose the wrong magnetic order, or give one to a crystal that really has none."], "caution": "Some of these results are doubtful; see the notes after them.", "structure": {"cell": {"a": 4.435, "c": 13.49}, "sites": [["Ba", "4e", 0, 0, 0.3522], ["Np", "2a", 0, 0, 0], ["O", "4c", 0, 0.5, 0], ["O", "4e", 0, 0, 0.1659]], "relaxed_in": "r²SCAN", "before_relaxation": {"source": "a calculated one from the Alexandria database", "space_group": "I4/mmm", "cell": {"a": 4.435, "c": 13.617}, "sites": [["Ba", "4e", 0, 0, 0.3533], ["Np", "2a", 0, 0, 0], ["O", "4c", 0, 0.5, 0], ["O", "4e", 0, 0, 0.163]]}}, "values": {"formation_energy_eV_per_atom": -3.225, "energy_above_hull_meV_per_atom": 15, "cohesive_energy_eV_per_atom": 6.05, "band_gap_eV": 0.99, "gap_is_direct": false, "least_direct_gap_eV": 1.17, "density_g_per_cm3": 7.21, "volume_Å3_per_atom": 18.95, "magnetic_order": "ferromagnetic", "kind_of_order_is_decided_in_this_method": false, "net_moment_μB_per_formula_unit": 3.0, "formation_energy_with_spin_orbit_eV_per_atom": -3.227, "band_gap_with_spin_orbit_eV": 0.89, "dimensions_of_bonding": 3, "is_polar": false, "nearest_neighbours_Å": {"Np–O": 2.22, "Ba–O": 2.51}, "neighbours": {"Ba": "9 O (1 at 2.51, 4 at 2.98 and 4 at 3.15 Å)", "Np": "6 O (4 at 2.22 and 2 at 2.24 Å) [NpO₆ octahedron]", "O1": "2 Np at 2.22 Å (180° apart) and 4 Ba at 2.98 Å", "O2": "1 Np at 2.24 Å and 5 Ba (1 at 2.51 and 4 at 3.15 Å)"}, "shortest_distances_of_other_pairs_Å": {"Ba–Np": 3.72, "Ba–Ba": 3.99}, "lowest_mixture_of_other_formulas": [{"formula": "BaNpO3", "space_group": "Pnma", "share_of_atoms": 0.714, "formation_energy_eV_per_atom": -3.433, "structure_is_by_analogy": true}, {"formula": "BaO", "space_group": "Fm-3m", "share_of_atoms": 0.286, "formation_energy_eV_per_atom": -2.759, "structure_is_from": "the Materials Project"}], "energy_above_that_mixture_meV_per_atom": 15}, "notes_on_the_results": {"notes": ["Through its 9 O, Ba shares faces with 5 Ba and 4 Np, edges with 4 Ba, and corners with 8 Ba and 1 Np. Through its 6 O, Np shares faces with 8 Ba, and corners with 2 Ba and 4 Np (Np–O–Np 180°).", "The relaxed crystal is itself among the listed phases, one from Alexandria.", "The magnetic order is undecided, since an order that lay near or below parallel spins in rougher runs has no final run on this structure.", "A distortion to a lower symmetry shifts atoms by up to 0.02 Å, which is averaged out in the structure that is given.", "The band gap is indirect, from the zone-boundary point k = (0, 0, 1) to the zone-boundary point k = (0.5, 0.5, 0). Both edges of the gap belong to the majority spin. The least direct gap within one spin lies at the zone-boundary point k = (0, 0, 1). r²SCAN puts the filled 5f levels of neptunium too high and the empty ones too low, so the real gap may be much wider than r²SCAN's, as it was by 1.5 to 2 eV in our tests of three dioxides. Here k is in the reciprocal axes of the conventional cell."]}, "run_times": {"relaxation_and_ground_state": ["The learned potential PET-OMat, first guess at the structure, which DFT may not use (7 atoms): 12 s on 4 vCPUs (AMD EPYC).", "r²SCAN single point, 17 runs: from 7 s (7 atoms, 147 k-points, light settings) to 1.9 min (14 atoms, 64 k-points, spin-polarised, light settings) on 4 vCPUs (Intel Xeon), summing to 12 min.", "r²SCAN single point, 4 runs (14 atoms, 144 k-points, spin-polarised): from 11 s (light settings) to 93 s on 16 vCPUs, summing to 3.1 min.", "r²SCAN relaxation, 6 runs (spin-polarised): from 32 s (7 atoms, 147 k-points, 12 steps) to 98 s (14 atoms, 80 k-points, 2 steps) on 16 vCPUs, summing to 6.1 min.", "r²SCAN single point with band energies (7 atoms, 288 k-points, bands at 261 k-points, spin-polarised): 21 s on 16 vCPUs (AMD EPYC).", "r²SCAN single point with band energies, 2 runs (7 atoms, spin-polarised): 59 s (96 k-points, bands at 16 k-points) and 91 s (288 k-points, bands at 12 k-points) on 4 vCPUs (Intel Xeon).", "r²SCAN+SOC single point with band energies (7 atoms, 96 k-points, bands at 16 k-points): 69 s on 16 vCPUs (Intel Xeon).", "Together these used 3.9 vCPU-hours."]}}